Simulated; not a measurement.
{"formula": "SrZrGe2O7", "space_group": "C2", "property": "surface energy and band edges", "of": {"face": "(1 1 0)", "terminations": ["half a plane of O, with O at 0.36 Å and Ge at 1.14 Å beneath it as cut", "half a plane of O, with O at 0.83 Å and Ge at 1.26 Å beneath it as cut"]}, "method": {"name": "r²SCAN on a slab", "program": "dft"}, "notes": ["The cut leaves half of one plane on each side, and a face that ends in a whole plane can have very different values.", "The cut breaks 5.4 Ge–O (1.75 to 1.79 Å), 5.4 Sr–O (2.41 to 2.82 Å) and 1.8 Zr–O (2.09 Å) bonds per nm², for the two new faces together.", "The slab's two sides differ, so its energy and stress are their means, and any pair of numbers is in the order of the terminations.", "The slab is bare and stoichiometric. A learned potential (PET-OMat) chose its cut.", "The remaining notes are on the crystal's structure and ground state.", "The gap in r²SCAN is typically 20 to 30% too narrow, by our tests."], "caution": "Some of these results are doubtful; see the notes after them.", "structure": {"cell": {"a": 7.211, "b": 8.888, "c": 4.859, "beta": 100.09}, "sites": [["Sr", "2a", 0, 0, 0], ["Zr", "2a", 0, 0.5952, 0], ["Ge", "4c", 0.2166, 0.2725, 0.4275], ["O", "2b", 0, 0.1961, 0.5], ["O", "4c", 0.1225, 0.7788, 0.2642], ["O", "4c", 0.1776, 0.4395, 0.2353], ["O", "4c", 0.2182, 0.6301, 0.7848]], "relaxed_in": "r²SCAN", "starting_structure": "a calculated one from the Open Quantum Materials Database", "slab": {"atoms": 66, "thickness_A": 16.6, "surface_cell": {"a": 5.72, "b": 9.72, "gamma": 96.3}}}, "values": {"mean_surface_energy_J_per_m2": null, "ionisation_energy_eV": null, "electron_affinity_eV": null}, "ground_state": {"method": "r²SCAN", "program": "dft", "energy_above_hull_meV_per_atom": 12, "magnetic_order": "none"}, "notes_on_the_results": {"notes": ["As cut, the slab has an electric field inside, from a polar cut or from charge that passes between its sides, and it wasn't relaxed. Another termination of this face needn't have one. Such a field tilts a slab's levels, and makes its energy depend on its thickness. So its figures are unreliable, and none is given as a value."], "on_the_method": {"known_error": "None applies, since it gives no value."}}, "run_times": {"this_property": ["The learned potential PET-OMat, first guess at the structure, which DFT may not use (11 atoms): 17 s on 4 vCPUs (AMD EPYC).", "The learned potential PET-OMat, screening and relaxations of candidate slabs, 5 runs (at most 128 atoms): from 2.4 min (1 face) to 11 min (12 faces) on 16 vCPUs (AMD EPYC), summing to 23 min.", "r²SCAN single point, 27 runs: from 13 s (22 atoms, 54 k-points) to 12 min (132 atoms, 30 k-points, cell with vacuum) on 16 vCPUs, summing to 40 min.", "r²SCAN single point, 10 runs: from 12 s (11 atoms, 90 k-points) to 71 s (44 atoms, 10 k-points, cell with vacuum) on 4 vCPUs, summing to 4.8 min.", "r²SCAN relaxation in a fixed cell, 2 runs (cell with vacuum): 2.2 min (33 atoms, 9 k-points, 6 steps) and 2.9 min (44 atoms, 8 k-points, 8 steps) on 4 vCPUs (Intel Xeon Platinum 8488C).", "r²SCAN relaxation in a fixed cell, 7 runs (cell with vacuum): from 16 s (33 atoms, 8 k-points, 7 steps) to 65 s (66 atoms, 8 k-points, 9 steps) on 16 vCPUs (AMD EPYC), summing to 4.8 min.", "r²SCAN single point with band energies, 4 runs (cell with vacuum): from 59 s (55 atoms, 15 k-points, bands at 22 k-points) to 84 s (55 atoms, 20 k-points, bands at 29 k-points) on 16 vCPUs (AMD EPYC), summing to 4.9 min.", "r²SCAN single point with band energies, 2 runs (11 atoms, bands at 1 k-point): 8 s (36 k-points) and 10 s (54 k-points) on 4 vCPUs (AMD EPYC).", "HSE06 single point with band energies (11 atoms, 36 k-points, bands at 1 k-point): 14 s on 16 vCPUs (AMD EPYC).", "HSE06 single point, 4 runs (cell with vacuum): from 47 s (33 atoms, 6 k-points) to 78 s (44 atoms, 6 k-points) on 16 vCPUs (AMD EPYC), summing to 4.0 min.", "Together these used 21 vCPU-hours.", "These runs were for 8 cuts of its faces together."]}}